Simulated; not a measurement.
{"formula": "Bi3SeCl7", "space_group": "P3m1", "property": "relaxed structure and formation energy", "method": {"name": "r²SCAN+rVV10", "program": "dft", "known_error": "On layered crystals in our tests, it missed measured formation enthalpies by 0.08 eV per atom and volumes by 1.9% on average. Its competing phases and elements may have used any of our builds. Put on one zero, their energies agreed within 0.13 meV per atom in nine of ten, but about one magnetic run in fifty ended in another state."}, "notes": ["The values with spin–orbit coupling rest on a further run, with no atom moved. All the others leave it out. In our tests on four compounds of Pb, formation energies lay 0.12 eV per atom below measured enthalpies on average without the coupling, and 0.03 below with it.", "The hull is built from a list of measured and predicted phases of these elements, in the same method. Most of those were relaxed by a learned potential and then loosely by DFT, which in a few left the potential's cell as it was.", "Without spin–orbit coupling, which lowers free atoms of Tl, Pb, Bi and Po, the cohesive energy is too high.", "A label such as Cl1 counts that element's sites, in the structure's order.", "The formation energy is relative to rhombohedral Bi, trigonal Se and Cl₂ molecules.", "Our list of phases has no other structure of this formula, so none was compared.", "Without spin–orbit coupling, the gap in r²SCAN+rVV10 of a compound of Pb, Bi or Po can be far wider than the real one, as it is in PbTe and Bi₂Te₃.", "With spin–orbit coupling a gap in r²SCAN+rVV10 is usually too narrow, so it needn't be nearer the real one than the gap without."], "structure": {"cell": {"a": 8.029, "c": 6.048}, "sites": [["Bi", "3d", 0.1632, 0.8368, 0], ["Se", "1a", 0, 0, 0.2746], ["Cl", "1b", "1/3", "2/3", 0.7179], ["Cl", "3d", 0.4957, 0.5043, 0.243], ["Cl", "3d", 0.8366, 0.1634, 0.7471]], "relaxed_in": "r²SCAN+rVV10", "before_relaxation": {"source": "a calculated one from the Alexandria database", "space_group": "P3m1", "cell": {"a": 8.213, "c": 6.925}, "sites": [["Bi", "3d", 0.1626, 0.8374, 0], ["Se", "1a", 0, 0, 0.2425], ["Cl", "1b", "1/3", "2/3", 0.7574], ["Cl", "3d", 0.4915, 0.5085, 0.2112], ["Cl", "3d", 0.8423, 0.1577, 0.7774]]}}, "values": {"formation_energy_eV_per_atom": -1.078, "energy_above_hull_meV_per_atom": 40, "cohesive_energy_eV_per_atom": 2.85, "band_gap_eV": 2.73, "gap_is_direct": false, "least_direct_gap_eV": 3.01, "density_g_per_cm3": 4.69, "volume_Å3_per_atom": 30.7, "magnetic_order": "none", "formation_energy_with_spin_orbit_eV_per_atom": -0.973, "band_gap_with_spin_orbit_eV": 1.99, "least_direct_gap_with_spin_orbit_eV": 2.28, "dimensions_of_bonding": 2, "is_polar": true, "nearest_neighbours_Å": {"Bi–Cl": 2.74, "Bi–Se": 2.81}, "neighbours": {"Bi": "5 Cl (4 at 2.74 and 1 at 2.92 Å) and 1 Se at 2.81 Å [BiCl₅Se octahedron]", "Se": "3 Bi at 2.81 Å", "Cl1": "3 Bi at 2.92 Å", "Cl2": "2 Bi at 2.74 Å (97° apart)", "Cl3": "2 Bi at 2.74 Å (92° apart)"}, "shortest_distances_of_other_pairs_Å": {"Bi–Bi": 3.93}, "lowest_mixture_of_other_formulas": [{"formula": "BiCl3", "space_group": "Cmc2_1", "share_of_atoms": 0.727, "formation_energy_eV_per_atom": -1.23, "structure_is_from": "our own calculations"}, {"formula": "BiSeCl", "space_group": "Pnma", "share_of_atoms": 0.273, "formation_energy_eV_per_atom": -0.82, "structure_is_from": "the Materials Project"}], "energy_above_that_mixture_meV_per_atom": 40}, "notes_on_the_results": {"notes": ["DFT reaches this structure both by itself and after a learned potential has taken the relaxation's first steps. No distortion of lower symmetry was looked for, except any that an order of spins or orbitals brings, so the crystal may be unstable against one.", "Through its 1 Se and 5 Cl, Bi shares edges with 4 Bi.", "The strongest bonds, judged by their lengths, form layers, and the shortest contact between those is Se–Cl at 3.65 Å.", "No moments survive from a start with parallel spins.", "The band gap is indirect, from H to A. The least direct gap lies at A."]}, "run_times": {"relaxation_and_ground_state": ["The learned potential PET-MAD, first guess at the structure, which DFT may not use (11 atoms): 10 s on 4 vCPUs (AMD EPYC).", "r²SCAN+rVV10 single point, 3 runs (11 atoms, 36 k-points): from 16 s to 33 s (both of those: spin-polarised) on 4 vCPUs, summing to 72 s.", "r²SCAN+rVV10 relaxation, 3 runs (11 atoms): from 17 s (36 k-points, 5 steps) to 35 s (18 k-points, 6 steps) on 4 vCPUs, summing to 74 s.", "r²SCAN+rVV10 relaxation (11 atoms, 150 k-points, 2 steps): 15 s on 16 vCPUs (Intel Xeon).", "r²SCAN+rVV10 single point with band energies, 2 runs (11 atoms, 36 k-points): 8 s (bands at 39 k-points) and 16 s (bands at 58 k-points) on 16 vCPUs.", "r²SCAN+rVV10 single point with band energies (11 atoms, 36 k-points, bands at 9 k-points): 8 s on 4 vCPUs (AMD EPYC).", "r²SCAN+rVV10+SOC single point with band energies, 2 runs (11 atoms, 36 k-points): 9 s (with a search for the band edges over many further k-points) and 11 s (bands at 10 k-points) on 16 vCPUs (AMD EPYC).", "Together these used 27 vCPU-minutes."]}}